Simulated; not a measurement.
{"formula": "TlUCl4", "space_group": "C2/c", "property": "refractive index and optical absorption", "method": {"name": "r²SCAN+U by independent particles, moved to HSE06's gap, without excitons, local fields, phonons or spin–orbit coupling", "program": "dft", "known_error": "We have no test on magnets, and in our tests on 54 other crystals with direct gaps over 1.2 eV, it missed the refractive index measured below the gap by 3% on average."}, "notes": ["Spin–orbit coupling, which is left out, splits a partly filled f shell, and may change the gap and this spectrum markedly.", "The onsets share the error of HSE06's gap. We have no test on such magnets, and in our tests on four magnetic dioxides of actinides HSE06 missed the measured gap by 0.3 eV on average.", "Coordinates of k are in the reciprocal axes of the conventional cell.", "The remaining notes are on the crystal's structure and ground state.", "The ground state's moments on uranium are the spins alone, without the orbital moments that spin–orbit coupling brings. The real moments on uranium, and their order, may be quite different, or they may vanish.", "The ground state's two gaps alone don't show whether spin–orbit coupling has inverted the bands.", "In our tests on UO₂, CeO₂ and CeF₃, the gap in r²SCAN+U was about 1 to 3 eV too narrow (against the measured gaps in Chen and Kaltsoyannis, J. Phys. Chem. C 126, 11426, 2022; Lukens et al., Chemical Science, 2023; and Itoh et al., Journal of Luminescence, 2009).", "r²SCAN+U can choose the wrong magnetic order, or give one to a crystal that really has none."], "caution": "Some of these results are doubtful; see the notes after them.", "values": {"refractive_index_at_long_wavelengths": 2.54, "electronic_permittivity": 7.21, "refractive_index_at_589_nm": 1.67, "refractive_index_at_589_nm_by_polarisation": {"along c": 1.01, "perpendicular to the bc plane": 1.99, "along b": 2.01}, "birefringence_at_long_wavelengths": 1.846, "birefringence_at_589_nm": 0.995, "abbe_number": null, "onset_of_direct_absorption_at_1_per_μm_eV": 0.84, "onset_above_band_gap_eV": 0.01, "onset_of_direct_absorption_at_10_per_μm_eV": 0.85, "direct_absorption_at_589_nm_per_μm": 2.1, "efficiency_of_an_ideal_solar_cell_0.5_μm_thick_by_direct_absorption_percent": 25.6}, "structure": {"cell": {"a": 9.373, "b": 13.642, "c": 6.87, "beta": 122.33}, "sites": [["Tl", "4e", 0, 0.1387, 0.25], ["U", "4e", 0, 0.5033, 0.25], ["Cl", "8f", 0.0908, 0.3397, 0.5601], ["Cl", "8f", 0.2218, 0.0532, 0.7916]], "relaxed_in": "r²SCAN+U (U = 1 eV on uranium)", "starting_structure": "a calculated one from the Alexandria database"}, "ground_state": {"method": "r²SCAN+U", "program": "dft", "energy_above_hull_meV_per_atom": 99, "magnetic_order": "ferromagnetic", "kind_of_order_is_decided_in_this_method": false}, "notes_on_the_results": {"notes": ["Every transition is moved up by 0.51 eV, which makes the least direct gap 0.84 eV, as in HSE06. That is also its band gap.", "The transition across r²SCAN+U's least direct gap, at the zone-boundary point k = (0, 1, 0), is weak: its Kane energy 2|p|²/m is 0.94 eV, as a mean over polarisations. No transition at that point up to 3.0 eV higher has a mean Kane energy of 1 eV. But absorption is strong just above that gap, so the transition across the least direct gap doesn't describe the edge.", "Some polarisation reaches 1 per μm at 0.84 eV, and at 2.45 eV all of them do, a spread of 1.60 eV. The first polarisation lies along c and the last nearly perpendicular to the bc plane, 83° apart.", "Up to 8 eV, the mean ε₂, smoothed by 0.1 eV, has peaks of 15 at 0.9 eV, 0.32 at 2.6 eV, 0.96 at 5.0 eV and 5.6 at 7.2 eV.", "Light of 589 nm lies above the direct gap, so the index there is the real part of a complex one, which we haven't tested and which can change fast with the wavelength. The mean index rises by 0.3123 from 656 to 486 nm, for an Abbe number of 2.2, which doesn't count, since the crystal absorbs at or near those wavelengths.", "The mean indices, the absorption, its onsets and the efficiency are from n and k averaged over the three principal polarisations, whose permittivities are the eigenvalues of the complex tensor. The electronic permittivity is the mean of those eigenvalues in the static limit, and so needn't be the mean index squared. At 589 nm the three polarisations have indices of 1.01, 1.99 and 2.01, and coefficients 4πk/λ of 6.1, 0.09 and 0.03 per μm. The onsets that are given for single polarisations are for linear ones, which needn't be these. Where the polarisations differ much, a real film or powder can be far from their mean, depending on its grains' size and orientation.", "Sunlight (AM1.5G) offers 52.6 mA/cm² above the band gap of 0.84 eV, of which a film 500 nm thick on a mirror, with no reflection at its front, absorbs 50.5. With only the radiative loss of a perfect absorber with that gap, a film's efficiency would be 25.6%. That is as uncertain as the absorption near the edge.", "The shift exceeds the gap that it corrects, so the strength of the absorption near the edge is uncertain. Where that absorption is strong, the index is uncertain too, even at long wavelengths. In a magnet one shift for all transitions is crude, and those within an ion's own shell, which colour many such crystals, are missing. With Tl and uranium, spin–orbit coupling could lower the edge by anything from almost nothing to about 1.2 eV, and no value from this spectrum is corrected for that. If p, d or f levels of Tl and uranium form a band edge, spin–orbit coupling mixes them, which can brighten a weak or forbidden transition, though not one that parity forbids, and can shrink the spread between polarisations. r²SCAN+U misplaces the f levels of uranium, so the transitions from or to them are unreliable.", "The remaining notes are on the crystal's structure and ground state.", "The magnetic order is undecided, since the lowest states are too close to rank with confidence."]}, "run_times": {"this_property": ["HSE06 single point with band energies, 2 runs (12 atoms, 3×3×3 k-mesh, bands at 9 k-points, spin-polarised): 4.5 to 10 min each on 16 vCPUs.", "PBEsol+U single point, 2 runs (12 atoms, 12 k-points, spin-polarised): 29 s to 4.7 min each on 4 vCPUs (Intel Xeon).", "PBEsol+U search for the lowest filling of the orbitals (12 atoms, 12 k-points, spin-polarised, light settings): 3.2 min on 4 vCPUs (Intel Xeon).", "r²SCAN+U single point with independent-particle optics, 2 runs (12 atoms, 128 k-points, spin-polarised): 75 s (1 k-point for the optics, 41 empty bands) and 20 min (89 empty bands, k·p interpolation between the k-points) on 16 vCPUs (Intel Xeon).", "Together these used 10 vCPU-hours."]}}